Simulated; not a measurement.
{"formula": "TiVCo2", "space_group": "P4/mmm", "property": "optical response and colour of a metal", "method": {"name": "r²SCAN", "program": "dft", "known_error": "In our tests on 21 metals, its reflectance near 633 nm missed the measured one by 4 percentage points in the median, but by 19 to 28 in copper, TiN and AuAl₂, and in an earlier test by 38 in VN."}, "notes": ["The spectrum is that of independent particles, without local fields or spin–orbit coupling. The free electrons' damping isn't calculated, but taken as 0.1 eV. The transitions between bands are smeared by 0.1 eV, and their lifetimes, which would smooth peaks and dips, are left out.", "A reflectance is a flat surface's at normal incidence, and the colour is that of its mirror reflection in daylight. They and ε are means over polarisations. The film is free-standing and has that mean ε, and the sunlight is AM1.5G. The sphere is far smaller than the wavelength, and a value for a range is a mean over photon energy.", "These are the figures of the magnetic order that is given, and can change much with that order. The plasma energy and colour can be far off if the moments are false.", "The lowest plasmon is taken as the first energy at which ε₁ rises through zero with an ε₂ under 2, or under 5 if that zero is sharp. The strongest peak of energy loss can lie far higher. Over 8 eV ε₁ often grazes zero, so the plasmon can be many eV wide, and another zero could have counted. Its energy hasn't been tested against measurement.", "The remaining notes are on the crystal's structure and ground state.", "r²SCAN puts the magnetic metals Cr, Fe and Co too low in energy beside many of their compounds, so one that has been made can seem unstable, most of all where that element is among its competing phases.", "r²SCAN can give a metal moments that are too large, or that the real one lacks, and can choose the wrong order."], "caution": "The crystal's structure or ground state is in some doubt; see the notes after the results.", "values": {"unscreened_plasma_energy_of_free_electrons_eV": 3.69, "least_unscreened_plasma_energy_over_polarisations_eV": 3.64, "polarisation_of_plasmon_and_onset": "none, as they are those of the mean ε", "lowest_plasmon_eV": 16.04, "interband_onset_eV": null, "reflectance_percent": {"450 nm": 55, "550 nm": 52, "633 nm": 50, "650 nm": 50}, "permittivity_at_633_nm": {"ε1": 14, "ε2": 22}, "interband_ε2": {"0.5 eV": 48, "0.75 eV": 24, "1 eV": 20, "1.25 eV": 18, "1.5 eV": 23, "2 eV": 22, "3 eV": 33, "5 eV": 9.9}, "colour_CIELAB": {"L*": 77, "a*": -1, "b*": -3, "C*": 3}, "sunlight_absorbed_by_an_opaque_piece_percent": 46, "daylight_through_a_10_nm_film_percent": 17, "width_of_hyperbolic_range_eV": 0.0, "absorption_of_a_small_sphere_in_water_um2_per_um3": {"400 to 700 nm": 7.2, "700 to 1350 nm": 4.3}, "mean_interband_ε2_from_800_to_2500_nm": 24}, "structure": {"cell": {"a": 2.948, "c": 5.836}, "sites": [["Ti", "1a", 0, 0, 0], ["V", "1b", 0, 0, 0.5], ["Co", "2h", 0.5, 0.5, 0.2546]], "relaxed_in": "r²SCAN", "starting_structure": "a calculated one from the Alexandria database"}, "ground_state": {"method": "r²SCAN", "program": "dft", "energy_above_hull_meV_per_atom": 10, "magnetic_order": "ferromagnetic"}, "notes_on_the_results": {"notes": ["The free electrons' plasma energy is 3.69 eV (3.6 across c and 3.8 along c). The mean ε₁ first rises through zero at 0.85 eV, but with an ε₂ of 23 that is too damped to count as a plasmon. The lowest zero that is sharp, or has little loss, is the plasmon at 16.04 eV.", "Up to 8 eV, the mean ε₂ of the transitions between bands has a local peak of 33 at 3.0 eV. It is already over 1 at 0.3 eV, the lowest energy that is looked at, so no onset is given. A clear window, in which it stays under 1 just above the plasmon, is looked for only where the plasmon lies under 5 eV.", "Between 0.5 and 5 eV, a small sphere of it in water absorbs with its most prominent peak at 1.04 eV, where its cross-section for each volume is 4.6 μm² per μm³ and ε is 6.8 + 14i for the polarisation that absorbs most. By 5 eV that cross-section has risen further, to 48. The sphere's plasmon needs ε₁ near −3.5 and a small ε₂.", "From 0.77 eV to 0.95 eV, ε₁ is negative for one polarisation and positive for another. But to count as hyperbolic it has to be larger in size than ε₂ in both, and no such range is 0.05 eV wide. Within that stretch it comes nearest at 0.91 eV, where ε is 7.1 + 25i across c and −5.1 + 17i along c.", "The remaining notes are on the crystal's structure and ground state.", "The crystal's relaxation moved far from the starting structure."]}, "run_times": {"this_property": ["r²SCAN single point with independent-particle optics (4 atoms, 3,872 k-points, 968-point k-mesh for the optics, 69 bands, k·p interpolation between the k-points, spin-polarised): 82 s on 4 vCPUs (AMD EPYC)."]}}